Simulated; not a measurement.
{"title": "HF breaking the Si–O back bond of (*O)₂SiF₂, on α-cristobalite SiO₂(101) with 4.9 F per nm² (after 1 HF)", "sort": "cleavage of a back bond", "process": "chemical etching, by neutral molecules or atoms in a vacuum, with no ions, light or solvent", "equation": "(*O)₂SiF₂ + HF(g) → (*O)SiF₃ + *OH", "notation": "A star marks an atom that is bound to the rest of the solid, a dot a dangling bond, and (g) one molecule or atom in the gas.", "surface": "α-cristobalite SiO₂(101) with 4.9 F per nm². The surface had already been through (*O)₃SiF + HF(g) → (*O)₂SiF₂ + *OH. Each earlier step gave the lowest such product that a search found, whatever its barrier.", "molecules": ["HF, hydrogen fluoride"], "series": [{"series": "A molecule breaks one of a surface atom's bonds (the proton's relay: none; the surface: α-cristobalite SiO₂(101) with 4.9 F per nm²; the site: 1; the bond: to *O (a back bond); the atom's end groups: F₂; the atom's bonds to the solid: 2; the earlier steps: 1 × HF)", "what_changes": "the etchant", "here": "HF"}, {"series": "A molecule breaks one of a surface atom's bonds (the etchant: HF; the surface: α-cristobalite SiO₂(101) with 4.9 F per nm²; the site: 1; the bond: to *O (a back bond); the atom's end groups: F₂; the atom's bonds to the solid: 2; the earlier steps: 1 × HF)", "what_changes": "the proton's relay", "here": "none"}, {"series": "A molecule breaks one of a surface atom's bonds (the etchant: HF; the proton's relay: none; the atom's end groups: F₂; the atom's bonds to the solid: 2; the earlier steps: 1 × HF; the kind of bond: one to the solid)", "what_changes": "the surface and its site, and where an atom has unlike bonds the one that breaks", "here": "α-cristobalite SiO₂(101) with 4.9 F per nm²; site 1; (*O)₂SiF₂; bond to *O (a back bond)"}, {"series": "A molecule breaks one of a surface atom's bonds (the etchant: HF; the proton's relay: none; the surface: α-cristobalite SiO₂(101) with 4.9 F per nm²; the site: 1; the atom's end groups at first: F; the kind of bond: one to the solid; the earlier steps' gas: HF)", "what_changes": "the number of earlier steps on that atom", "here": "1, (*O)₂SiF₂, bond to *O (a back bond)"}, {"series": "A molecule breaks one of a surface atom's bonds (the etchant: HX; the proton's relay: none; the surface: α-cristobalite SiO₂(101) with 4.9 X per nm²; the site: 1; the bond: to *O (a back bond); the atom's end groups: X₂; the atom's bonds to the solid: 2; the earlier steps: 1 × HX)", "what_changes": "the halogen X", "here": "F"}], "method": {"slab": "The slab was cut from the bulk crystal, with two sheets of tetrahedra. Its lowest layers are held at the bulk's places, and their cut bonds are capped with H. Its top was annealed with the learned potential PET-MAD-S 1.6, and r²SCAN+rVV10 then chose among several forms. For this record DFT relaxed all but the 40 held atoms of the slab's 106 (Si₃₂H₉O₅₆F₉), in a periodic cell of 12.86 by 12.86 Å at 99° (1.63 nm²) that is 22.5 Å high. The cell's sides and the held atoms' places were set beforehand, with our DFT code, another plane-wave PAW code.", "dft": "Plane-wave PAW DFT in VASP 6.6.1, with a cutoff of 500 eV, the Γ point alone, Gaussian smearing of 0.01 eV and a dipole correction. Each gas is one molecule in a box, at the same cutoff. The PAW datasets are VASP's F_GW_new, H_GW, O_GW_new and Si, whose projectors are applied in real space on slabs. Structures were converged on r²SCAN+rVV10's own forces, to 0.03 eV/Å unless a doubt says otherwise, by our optimiser, in which a learned potential only chooses the next point. Each energy is then a single point from a fresh start, with its total moment held at a whole number. Where a closed shell on a slab had orbitals that polarise easily, or a narrow gap, a start with opposed moments was tried too, and a triplet if that won, if the gap was narrow or, in r²SCAN+rVV10, if one atom had filled and empty levels close together. A molecule with a small gap was tried at other total moments. Other methods began from r²SCAN+rVV10's moments, and on a slab kept an open shell's total. The lowest state is given, and that search can miss a lower one. The values in HSE06-D3(BJ), rev-vdW-DF2 and RPBE are such single points on r²SCAN+rVV10's structures, and not those methods' own minima or saddles. RPBE has no dispersion term, so can put a state that dispersion binds, as it does a large adsorbed molecule, far too high. Short launches in RPBE start each run, seed its spins, and print the charges of r²SCAN+rVV10's orbitals, which they then hold still. Their energies and forces, of which VASP can warn, aren't used. HSE06's exact exchange is on VASP's coarser grid (PRECFOCK = Fast), which by an estimate puts about 1% of such cases off by 0.02 to 0.05 eV, or over 10% of a small value.", "search": "Paths were searched with the potential PET-MAD (PET-MAD-S 1.6, learned from r²SCAN without spin), with D3(BJ) added. From 2 choices of reacting atoms it relaxed 105 poses with the bonds half made, tried to climb from 11 of them to saddles, and drove the bonds from 10 other starts, and found 21 paths, repeats included. 5 of the lowest paths were then tried in DFT. The record gives one that runs downhill from the gas if there is one, and otherwise the lowest, preferring those without side reactions. Each saddle has a negative curvature in DFT, and was followed down on both sides. A lower path, or another reaction altogether, may exist. Any barrier between the gas and the path's start wasn't searched for in DFT. Beside those counts, a second search from 29 new starts, with another learned potential, offered DFT two further paths. The path that is given came from it. The lowest product was also sought by a second search, from new starts.", "clusters": "A value “on a cluster” is the slab's in HSE06-D3(BJ), plus the named method's less HSE06-D3(BJ)'s on H5F3O2Si2, which is cut from each structure around the reacting atoms, with H on its 4 cut bonds. A gas is its own cluster. Those runs are PySCF's, all-electron and scalar-relativistic (X2C), with density fitting and no counterpoise correction. The functionals are in x2c-TZVPPall with added diffuse functions, and the VV10 and rVV10 terms are evaluated on densities that were converged without them. CCSD(T) is on restricted Hartree–Fock orbitals in x2c-TZVPPall, with a frozen core, and without the empty natural orbitals that MP2 and HSE06 hardly fill. MP2 adds those orbitals and the step to x2c-QZVPPall with diffuse functions, without extrapolating. Whatever the cluster leaves out, such as most of a molecule's binding by dispersion, stays the hybrid's. As a test of the cut, the change from r²SCAN+rVV10 to HSE06-D3(BJ) in the barrier differs by 0.03 eV between cluster and slab, or 3% of that value. In six steps of deposition, ωB97M-V's values on a cluster lay a mean 0.07 eV (6%) from its values on the whole slab in our DFT code, mostly binding more, and 0.19 eV (25%) for one adsorption.", "zero_point_terms": "They are harmonic, from the vibrations of 8 atoms at and around the reacting bonds, with all the others held. DFT's are from central differences of 0.03 Å, which soften the turning of an X–H, so that a free H₂'s or HF's reads up to about 200i cm⁻¹. "}, "known_errors": ["Where 17 saddles from the same search were set against experiments, mostly for small molecules on silicon and metals, r²SCAN+rVV10's energy from the gas was off by 0.38 eV on average (70% of their mean size), and too low in 16. Against seven measured activation energies of eliminations from silanes, halodisilanes and germanes in the gas, r²SCAN+rVV10 with zero-point terms was off by 0.18 eV on average (8%), and missed our mark on the changes between like reactions (0.28 eV off, or about 100% of their mean size). On those molecules ωB97M-V (7%) and CCSD(T) (5%) met our marks. The highest step of one atom's removal didn't predict the measured activation energies of eight whole etches of Si and SiO₂, and missed our mark. Three of those, all by halogens or their atoms, had a stage for which no path to a stable product was found, and the other five were off by 0.8 eV on average (about 80%). These checks, and any counts of repeated searches, are from calculations in our DFT code, another code. The quickest 26 of 28 steps that were searched afresh in both codes had the same sort of outcome, though in one a search found only a part of the path. Their r²SCAN+rVV10 barriers and other energies differed by a mean 0.018 eV (under 2%), and by at most 0.05 eV but for two reaction energies (0.13 and 0.28 eV), whose searches probably found different products. The other 2 weren't compared.", "In a random 44 steps with a whole barrier, a harder search from another seed moved that by a mean 0.04 eV (3%), and lowered no highest saddle by over 0.05 eV, but in two it found only a barrier 0.3 or 0.5 eV (5 or 48%) higher. Of eight with a partial or stray path, it lowered one by 1.05 eV (75% of those barriers' mean). Of 11 with no barrier, it gave a saddle in one. ", "Energies are electronic ones, extrapolated to no smearing, with no zero-point, thermal or entropy terms and no spin–orbit coupling. They hold for this slab and coverage, and the slab's size wasn't varied for this case.", "A surface that earlier steps prepared may not be in its lowest form. "], "reacting_bonds": {"mechanism_searched": "The reacting Si atom gains F, and the O atom from which it parts gains H.", "site_and_mechanism": "directly", "bonds_to_form": ["Si81–F107", "O85–H108"], "bonds_to_break": ["F107–H108", "Si81–O85"]}, "outcome": "One saddle was found on the path.", "values": [{"quantity": "barrier", "definition": "The energy of the saddle less that of the path's start.", "eV": {"r²SCAN+rVV10": 1.07, "CCSD(T) on a cluster": 1.28, "HSE06-D3(BJ)": 1.15, "rev-vdW-DF2": 1.01, "RPBE": 1.19, "ωB97M-V on a cluster": 1.16}, "agreement": "The slab's 3 methods with dispersion span 0.14 eV, or 13% of r²SCAN+rVV10's value.", "zero_point_term_to_add_eV": {"r²SCAN+rVV10": -0.05}}, {"quantity": "saddle's energy from the gas", "definition": "The energy of the saddle less that of the reactants apart. It's negative where the saddle lies below the gas's level.", "eV": {"r²SCAN+rVV10": 0.8, "CCSD(T) on a cluster": 1.13, "HSE06-D3(BJ)": 0.99, "rev-vdW-DF2": 0.82, "RPBE": 1.28, "ωB97M-V on a cluster": 1.0}, "agreement": "The slab's 3 methods with dispersion agree on the sign, and span 0.19 eV, or 24% of r²SCAN+rVV10's value. RPBE, without dispersion, has the same sign as r²SCAN+rVV10.", "zero_point_term_to_add_eV": {"r²SCAN+rVV10": 0.01}}, {"quantity": "reverse barrier", "definition": "The energy of the saddle less that of the path's end.", "eV": {"r²SCAN+rVV10": 1.08, "CCSD(T) on a cluster": 1.26, "HSE06-D3(BJ)": 1.11, "rev-vdW-DF2": 1.0, "RPBE": 1.14, "ωB97M-V on a cluster": 1.17}, "agreement": "The slab's 3 methods with dispersion span 0.11 eV, or 10% of r²SCAN+rVV10's value.", "zero_point_term_to_add_eV": {"r²SCAN+rVV10": -0.09}}, {"quantity": "largest rise", "definition": "Each method's own largest rise from one state to a later one, between the reactants and the products, among the states that it calculated. In r²SCAN+rVV10 it's from the path's start to the saddle.", "eV": {"r²SCAN+rVV10": 1.07, "CCSD(T) on a cluster": 1.28, "HSE06-D3(BJ)": 1.15, "rev-vdW-DF2": 1.01, "RPBE": 1.28, "ωB97M-V on a cluster": 1.16}, "agreement": "The slab's 3 methods with dispersion span 0.14 eV, or 13% of r²SCAN+rVV10's value.", "zero_point_term_to_add_eV": {"r²SCAN+rVV10": -0.05}}, {"quantity": "adsorption energy", "definition": "The energy of the path's start less that of the reactants apart. It's negative where the gas binds, before it reacts. Only places near the reacting sites were searched.", "eV": {"r²SCAN+rVV10": -0.27, "CCSD(T) on a cluster": -0.15, "HSE06-D3(BJ)": -0.17, "rev-vdW-DF2": -0.19, "RPBE": 0.09, "ωB97M-V on a cluster": -0.16}, "agreement": "The slab's 3 methods with dispersion agree on the sign, and span 0.10 eV, or 37% of r²SCAN+rVV10's value. RPBE, without dispersion, has the opposite sign to r²SCAN+rVV10.", "zero_point_term_to_add_eV": {"r²SCAN+rVV10": 0.06}}, {"quantity": "reaction energy", "definition": "The energy of the path's end less that of the reactants apart. It's negative where the step releases energy. The product is the minimum in which this path ends, and may not be the lowest.", "eV": {"r²SCAN+rVV10": -0.28, "CCSD(T) on a cluster": -0.13, "HSE06-D3(BJ)": -0.12, "rev-vdW-DF2": -0.18, "RPBE": 0.14, "ωB97M-V on a cluster": -0.16}, "agreement": "The slab's 3 methods with dispersion agree on the sign, and span 0.16 eV, or 57% of r²SCAN+rVV10's value. RPBE, without dispersion, has the opposite sign to r²SCAN+rVV10.", "zero_point_term_to_add_eV": {"r²SCAN+rVV10": 0.1}}, {"quantity": "reaction energy to the lowest product found", "definition": "The same equation's energy, to the lowest product of a separate search over sites and conformers, which a learned potential proposed and DFT relaxed. No path to that product was calculated. This case's series take this value. Its route or site: directly. In it O78 is bonded to H108 and Si54; Si81 is bonded to F107, F101, F105 and O85; F107 is bonded to Si81; H108 is bonded to O78.", "eV": {"r²SCAN+rVV10": -0.52, "HSE06-D3(BJ)": -0.41, "rev-vdW-DF2": -0.46, "RPBE": -0.29}, "agreement": "The slab's 3 methods with dispersion agree on the sign, and span 0.11 eV, or 21% of r²SCAN+rVV10's value. RPBE, without dispersion, has the same sign as r²SCAN+rVV10."}], "rate_constants": {"about": "log₁₀ of rates in s⁻¹ over one saddle at one site, by harmonic transition-state theory. Each takes its method's energies, and r²SCAN+rVV10's quantum vibrations of the atoms that the zero-point terms cover, with those under 50 cm⁻¹ raised to that. The spread is that of the methods with dispersion. It isn't the whole error, since tunnelling, other paths, anharmonic motion and the other atoms' entropy are left out. None is given where a barrier is too low for the theory, or from a molecule that the method binds by under 3kT. They haven't been checked against measurements, and aren't rates of growth or etching.", "tables": [{"of": "From the gas over the saddle. It's for a free site and an ideal gas at 1 Torr, and holds while adsorbed molecules mostly desorb again. None is given where they would mostly fill the site.", "rates": [{"celsius": 25, "log10_per_second": {"r²SCAN+rVV10": -10.9, "CCSD(T) on a cluster": -16.4, "HSE06-D3(BJ)": -14.0, "rev-vdW-DF2": -11.2, "RPBE": -18.9, "ωB97M-V on a cluster": -14.2}, "spread_in_decades": 5.5}, {"celsius": 250, "log10_per_second": {"r²SCAN+rVV10": -5.3, "CCSD(T) on a cluster": -8.4, "HSE06-D3(BJ)": -7.0, "rev-vdW-DF2": -5.5, "RPBE": -9.9, "ωB97M-V on a cluster": -7.2}, "spread_in_decades": 3.1}, {"celsius": 600, "log10_per_second": {"r²SCAN+rVV10": -2.2, "CCSD(T) on a cluster": -4.1, "HSE06-D3(BJ)": -3.3, "rev-vdW-DF2": -2.3, "RPBE": -5.0, "ωB97M-V on a cluster": -3.4}, "spread_in_decades": 1.9}]}, {"of": "From the path's start over the saddle. The molecule can desorb instead, so this doesn't rank gases by how readily they react.", "rates": [{"celsius": 25, "log10_per_second": {"r²SCAN+rVV10": -5.6, "CCSD(T) on a cluster": -9.0, "HSE06-D3(BJ)": -6.9, "rev-vdW-DF2": -4.6, "RPBE": null, "ωB97M-V on a cluster": -7.1}, "spread_in_decades": 4.4}, {"celsius": 250, "log10_per_second": {"r²SCAN+rVV10": 1.6, "CCSD(T) on a cluster": null, "HSE06-D3(BJ)": null, "rev-vdW-DF2": 2.2, "RPBE": null, "ωB97M-V on a cluster": null}}]}, {"of": "Backwards from the path's end over the saddle.", "rates": [{"celsius": 25, "log10_per_second": {"r²SCAN+rVV10": -4.5, "CCSD(T) on a cluster": -7.5, "HSE06-D3(BJ)": -4.9, "rev-vdW-DF2": -3.1, "RPBE": -5.4, "ωB97M-V on a cluster": -5.9}, "spread_in_decades": 4.4}, {"celsius": 250, "log10_per_second": {"r²SCAN+rVV10": 2.6, "CCSD(T) on a cluster": 0.9, "HSE06-D3(BJ)": 2.4, "rev-vdW-DF2": 3.4, "RPBE": 2.1, "ωB97M-V on a cluster": 1.9}, "spread_in_decades": 2.5}, {"celsius": 600, "log10_per_second": {"r²SCAN+rVV10": 6.4, "CCSD(T) on a cluster": 5.4, "HSE06-D3(BJ)": 6.3, "rev-vdW-DF2": 6.9, "RPBE": 6.1, "ωB97M-V on a cluster": 6.0}, "spread_in_decades": 1.5}]}]}, "states": {"about": "All of these are r²SCAN+rVV10's, unless a key names another method. An atom's number is its place in the cell, and a bonded neighbour is any atom within about 1.3 times the sum of the covalent radii, which at a saddle can be a mere contact. Energies count from the surface before the step, with any arriving gas far away. An imaginary wavenumber is from DFT's curvature along a direction that the optimiser's model gave, so its size is roughly a lower limit. Stiff vibrations are the harmonic ones above 1300 cm⁻¹, of the atoms around the reacting bonds alone. A slab's gap and edges are those of the whole thin slab at its k-points, surface states and underside included, so they aren't the material's own. Where a molecule has no bound empty level, its LUMO is a state of its box. The dipole is the whole cell's, and is positive where its positive end is on top. Bader's charges are from VASP's smooth valence density, in basins that critic2 found, and in tests lay up to 0.23 e from those of our DFT code (about 6% of Si's, and 10% of H's). ", "in_order": [{"state": "the surface before the step", "is": "a minimum", "lengths_Å": {"Si81–O85": 1.6}, "bonded_neighbours_Å": {"Si81": "F101 1.57, F105 1.58, O78 1.59, O85 1.60", "O85": "Si81 1.60, Si61 1.61"}, "bader_charges_e": {"Si81": 3.28, "O85": -1.62}, "gap_eV": {"r²SCAN+rVV10": 6.99, "HSE06-D3(BJ)": 8.18}, "band_edges_from_the_vacuum_eV": {"r²SCAN+rVV10": {"highest_filled": -9.26, "lowest_empty": -2.27}, "HSE06-D3(BJ)": {"highest_filled": -10.19, "lowest_empty": -2.01}}, "dipole_e_Å": -0.99, "angles_deg": {"Si81–O85–Si61": 148}}, {"state": "the arriving gas", "is": "a molecule of HF", "lengths_Å": {"F107–H108": 0.92}, "stiff_vibrations_per_cm": [4055], "bonded_neighbours_Å": {"F107": "H108 0.92", "H108": "F107 0.92"}, "bader_charges_e": {"F107": -0.77, "H108": 0.77}, "homo_lumo_gap_eV": {"r²SCAN+rVV10": 9.72, "HSE06-D3(BJ)": 10.73}}, {"state": "the path's start", "is": "a minimum", "energy_eV": -0.27, "lengths_Å": {"Si81–F107": 3.88, "O85–H108": 1.97, "F107–H108": 0.93, "Si81–O85": 1.62}, "stiff_vibrations_per_cm": [3842], "bonded_neighbours_Å": {"Si81": "F101 1.57, F105 1.57, O78 1.59, O85 1.62", "O85": "Si81 1.62, Si61 1.63", "F107": "H108 0.93", "H108": "F107 0.93"}, "bader_charges_e": {"Si81": 3.27, "O85": -1.62, "F107": -0.8, "H108": 0.78, "sum over the atoms from the gas": -0.02}, "gap_eV": {"r²SCAN+rVV10": 7.02, "HSE06-D3(BJ)": 8.18}, "dipole_e_Å": -1.16}, {"state": "the saddle", "is": "a saddle", "energy_eV": 0.8, "lengths_Å": {"Si81–F107": 1.86, "O85–H108": 1.21, "F107–H108": 1.15, "Si81–O85": 1.78}, "angles_deg": {"H108–F107–Si81": 78, "O85–Si81–F107": 72, "F107–H108–O85": 130, "Si81–O85–H108": 80}, "imaginary_wavenumber_per_cm": 652, "stiff_vibrations_per_cm": [1960], "bonded_neighbours_Å": {"Si81": "F101 1.58, F105 1.60, F107 1.86, O78 1.65, O85 1.78", "O85": "H108 1.21, Si61 1.63, Si81 1.78", "F107": "H108 1.15, Si81 1.86", "H108": "F107 1.15, O85 1.21"}, "bader_charges_e": {"Si81": 3.28, "O85": -1.55, "F107": -0.79, "H108": 0.7, "sum over the atoms from the gas": -0.09}, "gap_eV": {"r²SCAN+rVV10": 6.94, "HSE06-D3(BJ)": 8.15}, "dipole_e_Å": -1.21}, {"state": "the path's end", "is": "a minimum", "energy_eV": -0.28, "lengths_Å": {"Si81–F107": 1.58, "O85–H108": 0.97, "F107–H108": 2.62, "Si81–O85": 2.85}, "stiff_vibrations_per_cm": [3754], "bonded_neighbours_Å": {"Si81": "F101 1.56, F105 1.56, F107 1.58, O78 1.60", "O85": "H108 0.97, Si61 1.61", "F107": "Si81 1.58", "H108": "O85 0.97"}, "bader_charges_e": {"Si81": 3.28, "O85": -1.47, "F107": -0.83, "H108": 0.68, "sum over the atoms from the gas": -0.15}, "gap_eV": {"r²SCAN+rVV10": 6.87, "HSE06-D3(BJ)": 8.07}, "dipole_e_Å": -0.95}]}, "structures": {"about": "Positions in Å of the reacting groups and the atoms that hold them, with the vacuum along +z. The minima and saddles are r²SCAN+rVV10's. The slab is periodic in its plane, so two bonded atoms may be printed a cell apart.", "the path's start": "Si61 7.48 13.97 11.80; O78 3.91 13.32 12.36; Si81 5.05 13.19 13.46; O85 6.55 13.18 12.87; F101 4.92 14.40 14.45; F105 4.86 11.86 14.28; F107 8.54 11.77 14.37; H108 7.79 12.05 13.90", "the saddle": "Si61 7.47 13.94 11.80; O78 4.11 13.38 12.27; Si81 4.94 12.74 13.53; O85 6.55 13.09 12.84; F101 4.86 13.86 14.65; F105 3.90 11.60 13.93; F107 6.20 11.71 14.44; H108 6.86 12.29 13.71", "the path's end": "Si61 7.59 13.90 11.75; O78 3.80 13.21 12.44; Si81 4.24 13.21 13.98; O85 6.84 12.98 12.85; F101 5.14 14.43 14.34; F105 2.99 13.27 14.92; F107 4.93 11.82 14.30; H108 7.15 12.07 12.94"}, "run_times": ["search for the lowest product with the learned potential PET-MAD and D3(BJ), 2 runs (106 to 108 atoms): 309 to 512 s each on 16 vCPUs (AMD EPYC).", "relaxations with the learned potential PET-MAD and D3(BJ) (106 atoms): 180 s on 8 vCPUs (Intel Xeon).", "search for the step's paths with the learned potential PET-MAD and D3(BJ) (108 atoms): 1,549 s on 16 vCPUs (AMD EPYC).", "starts for a second search with the learned potential PET-MAD and D3(BJ) (108 atoms): 396 s on 8 vCPUs (AMD EPYC).", "searches for saddles and their ends with a learned potential, and not DFT (108 atoms): 134 s on one shared H100.", "single points on a second search's paths with the learned potential PET-MAD and D3(BJ) (108 atoms): 75 s on 4 vCPUs (Intel Xeon).", "first guesses at the step's saddles with the learned potential PET-MAD and D3(BJ) (108 atoms): 596 s on 16 vCPUs (AMD EPYC).", "relaxations with a learned potential, and not DFT (108 atoms): 61 s on one shared H100.", "checks of the proposed structures with the learned potential PET-MAD and D3(BJ) (108 atoms): 20 s on 8 vCPUs (AMD EPYC).", "single points of a molecule or a capped cluster in HSE06-D3(BJ), ωB97M-V, r²SCAN+rVV10, in a triple-zeta basis, in PySCF, 5 runs (2 to 12 atoms): 10 to 98 s each on 8 vCPUs (AMD EPYC, Intel Xeon).", "CCSD(T) of a molecule or a capped cluster in a triple-zeta basis, with MP2 in a quadruple-zeta one, in PySCF, 2 runs (2 to 10 atoms): 10 to 84 s each on 8 vCPUs (AMD EPYC).", "CCSD(T) of a molecule or a capped cluster in a triple-zeta basis, with MP2 in a quadruple-zeta one, in PySCF, 3 runs (12 atoms): 157 to 174 s each on 16 vCPUs (AMD EPYC)."]}